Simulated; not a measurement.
{"formula": "Ti2OsPdSb2", "space_group": "I-42d", "property": "effective masses", "method": {"name": "r²SCAN without spin–orbit coupling or phonons, as the bare bands' conductivity masses, averaged over each edge's carriers at 300 K", "program": "The DFT code and BoltzTraP2 26.3.1", "known_error": "We have no test on the edges of a gap that may lie between d levels, whose masses depend strongly on the functional."}, "notes": ["A carrier's mass is the harmonic mean over directions.", "The distance to the next band is the least at one k-point, among the states within 0.1 eV of the edge.", "Spin–orbit coupling on its heavy atoms can change the masses markedly.", "Coordinates of k are in the reciprocal axes of the conventional cell."], "caution": "The crystal's structure or ground state is in some doubt; see the notes after the results.", "values": {"electron_mass_mₑ": 1.5, "electron_masses_by_direction_mₑ": {"in the ab plane": 1.3, "along c": 2.2}, "electron_density_of_states_mass_mₑ": 2.4, "effective_density_of_conduction_states_at_300_K_per_cm3": 9.1e+19, "conduction_bottom_at": "near k = (0, 0, 0.68)", "distance_to_the_next_conduction_band_eV": 0.0, "hole_mass_mₑ": 0.98, "hole_masses_by_direction_mₑ": {"in the ab plane": 0.98, "along c": 0.97}, "hole_density_of_states_mass_mₑ": 3.1, "effective_density_of_valence_states_at_300_K_per_cm3": 1.4e+20, "valence_top_at": "Γ", "distance_to_the_next_valence_band_eV": 0.0}, "structure": {"cell": {"a": 6.165, "c": 12.3}, "sites": [["Ti", "8d", 0.2396, 0.25, 0.125], ["Os", "4a", 0, 0, 0], ["Pd", "4b", 0, 0, 0.5], ["Sb", "8d", 0.7505, 0.25, 0.125]], "relaxed_in": "r²SCAN", "starting_structure": "a calculated one from the Open Quantum Materials Database"}, "ground_state": {"method": "r²SCAN", "program": "dft", "energy_above_hull_meV_per_atom": 0, "magnetic_order": "none"}, "notes_on_the_results": {"notes": ["Three bands meet at the valence top, to within 5 meV.", "The remaining notes are on the crystal's structure and ground state.", "Without spin–orbit coupling, a narrow gap in r²SCAN of a compound of Sb, Te, Hg or Tl can be too wide as well as too narrow."]}, "run_times": {"this_property": ["r²SCAN single point with band energies (12 atoms, 5×5×5 k-mesh, bands at 30 k-points): 35 s on 4 vCPUs (Intel Xeon).", "r²SCAN single point with band energies, 5 runs (12 atoms, 5×5×5 k-mesh): from 19 s (bands at 249 k-points) to 51 s (bands at 320 k-points) on 16 vCPUs (Intel Xeon), summing to 3.1 min.", "BoltzTraP2, band interpolation and Boltzmann transport (12 atoms, 8 bands, 685 irreducible k-points): 15 s on 4 vCPUs (AMD EPYC).", "Together these used 54 vCPU-minutes."]}}